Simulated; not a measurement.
{"formula": "NbVGa", "space_group": "Imma", "property": "plasma frequency and Fermi velocity", "method": {"name": "r²SCAN", "program": "The DFT code and BoltzTraP2 26.3.1", "known_error": "In our tests on 28 metals, its plasma frequencies missed the measured ones by 13% in the median and were mostly too high, most of all in the magnets Fe and FeSn, at 1.7 and 2.6 times the measured."}, "notes": ["BoltzTraP2 interpolated the bands from 1323 irreducible k-points. The sums over the Fermi surface are at 300 K, without spin–orbit coupling. The plasma frequency is Drude's, unscreened. All electrons are taken to have one mean free path λ, which isn't calculated. Correlations that make electrons heavier are left out.", "These are the figures of the magnetic order that is given, and can change much with that order."], "caution": "The crystal's structure or ground state is in some doubt; see the notes after the results.", "structure": {"cell": {"a": 4.909, "b": 5.134, "c": 7.293}, "sites": [["Nb", "4e", 0, 0.25, 0.6271], ["V", "4c", 0.25, 0.25, 0.25], ["Ga", "4a", 0, 0, 0]], "relaxed_in": "r²SCAN", "starting_structure": "a calculated one from the Alexandria database"}, "values": {"plasma_frequency_eV": 3.21, "rms_fermi_velocity_1e5_m_per_s": 3.06, "resistivity_times_mean_free_path_1e-16_ohm_m2": 15.9, "lowest_plasma_frequency_eV": 2.83, "highest_plasma_frequency_eV": 3.83, "resistivity_times_mean_free_path_along_best_axis_1e-16_ohm_m2": 11.6, "resistivity_times_mean_free_path_along_worst_axis_1e-16_ohm_m2": 19.7}, "ground_state": {"method": "r²SCAN", "program": "dft", "energy_above_hull_meV_per_atom": 73, "magnetic_order": "antiferromagnetic"}, "notes_on_the_results": {"notes": ["The plasma frequency is 3.83 eV along b, 2.87 along c and 2.83 along a, with a root mean square of 3.21. On their own k-mesh, these sums have 0.65 states per eV and atom at the Fermi level.", "The resistivity times λ is 11.6 × 10⁻¹⁶ Ω m² along b, 19.5 along c and 19.7 along a, with a harmonic mean of 15.9.", "The remaining notes are on the crystal's structure and ground state.", "DFT often gives a metal weak moments that the real one lacks, so this one's may not be real."]}, "run_times": {"this_property": ["r²SCAN single point with band energies, 8 runs (12 atoms, 500 k-points, spin-polarised): from 32 s (bands at 80 k-points) to 57 s (bands at 662 k-points) on 16 vCPUs (AMD EPYC), summing to 6.6 min.", "BoltzTraP2, band interpolation and Boltzmann transport, 4 runs (12 atoms, 18 bands): from 4 s (80 irreducible k-points) to 13 s (1,323 irreducible k-points) on 4 vCPUs (AMD EPYC), summing to 27 s.", "Together these used 1.8 vCPU-hours."]}}